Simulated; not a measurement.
{"formula": "C14H16F3NO2", "space_group": "P-1", "property": "spin–orbit splittings at the band edges", "method": {"name": "r²SCAN with spin–orbit coupling", "program": "dft", "known_error": "In our tests on 11 semiconductors with no atom heavier than tellurium, r²SCAN's split-off energies were typically 5% under the measured ones (in Carrier and Wei, arXiv:cond-mat/0403409), while its gaps are usually too narrow, and its spin splittings have had only one test against measurement (Sakano et al., arXiv:1205.3005)."}, "notes": ["The bands, and so the gap, were made self-consistent with spin–orbit coupling, with no atom moved.", "The crystal has an inversion, which with time reversal keeps every level twofold, so no band's spins are split.", "Coordinates of k are in the reciprocal axes of the conventional cell.", "The remaining notes are on the crystal's structure and ground state.", "In a crystal of molecules, the gap in r²SCAN+rVV10 was typically 35 to 45% narrower than by G₀W₀ in our tests."], "structure": {"cell": {"a": 6.294, "b": 9.209, "c": 12.472, "alpha": 106.35, "beta": 99.97, "gamma": 107.68}, "sites": [["C", "2i", 0.0087, 0.3171, 0.4565], ["C", "2i", 0.1056, 0.6552, 0.9526], ["C", "2i", 0.1298, 0.7416, 0.4616], ["C", "2i", 0.2572, 0.1507, 0.8746], ["C", "2i", 0.2695, 0.1118, 0.7603], ["C", "2i", 0.3023, 0.1786, 0.245], ["C", "2i", 0.3131, 0.7714, 0.1673], ["C", "2i", 0.323, 0.7321, 0.0521], ["C", "2i", 0.3804, 0.135, 0.1359], ["C", "2i", 0.4384, 0.4706, 0.2721], ["C", "2i", 0.4363, 0.2713, 0.089], ["C", "2i", 0.4581, 0.2298, 0.9686], ["C", "2i", 0.4628, 0.4223, 0.1519], ["C", "2i", 0.4862, 0.1517, 0.7396], ["H", "2i", 0.0489, 0.3683, 0.0169], ["H", "2i", 0.0961, 0.5408, 0.8913], ["H", "2i", 0.0998, 0.7344, 0.9018], ["H", "2i", 0.0892, 0.1216, 0.8921], ["H", "2i", 0.1123, 0.0522, 0.6881], ["H", "2i", 0.125, 0.1762, 0.2256], ["H", "2i", 0.1446, 0.7414, 0.1842], ["H", "2i", 0.2432, 0.0262, 0.0691], ["H", "2i", 0.271, 0.4833, 0.273], ["H", "2i", 0.3118, 0.0969, 0.2927], ["H", "2i", 0.3895, 0.3664, 0.3983], ["H", "2i", 0.3767, 0.6458, 0.6502], ["H", "2i", 0.4254, 0.4138, 0.6705], ["H", "2i", 0.5008, 0.5183, 0.1156], ["H", "2i", 0.5019, 0.8767, 0.349], ["H", "2i", 0.5317, 0.1005, 0.1528], ["O", "2i", 0.1017, 0.6658, 0.6289], ["O", "2i", 0.2178, 0.3356, 0.4864], ["N", "2i", 0.4525, 0.3471, 0.3252], ["F", "2i", 0.0143, 0.6603, 0.3482], ["F", "2i", 0.1707, 0.9012, 0.4812], ["F", "2i", 0.3383, 0.7269, 0.4781]], "relaxed_in": "r²SCAN+rVV10", "starting_structure": "a measured one from the Crystallography Open Database"}, "values": {"r²SCAN_gap_without_the_coupling_eV": 4.48, "r²SCAN_gap_with_the_coupling_eV": 4.48, "valence_top_at": "zone-boundary point k = (0, 0, 0.5)", "conduction_bottom_at": "zone-boundary point k = (0.5, 0, 0)", "valence_spin_splitting_meV": 0, "valence_spin_splitting_coefficient_α_eV_Å": 0, "conduction_spin_splitting_meV": 0, "conduction_spin_splitting_coefficient_α_eV_Å": 0}, "ground_state": {"method": "r²SCAN+rVV10", "program": "dft", "energy_above_hull_meV_per_atom": 210, "magnetic_order": "none"}, "notes_on_the_results": {"notes": ["Without the coupling, neither edge is a threefold level that lies clear of the other bands, so no split-off energy is given.", "The remaining notes are on the crystal's structure and ground state.", "Its volume ends 6% smaller than in the measured structure from which it began. The calculation leaves out thermal and zero-point expansion."]}, "run_times": {"this_property": ["r²SCAN single point, 2 runs (72 atoms): 7 s (24 k-points) and 30 s (72 k-points) on 16 vCPUs.", "r²SCAN single point with band energies, 2 runs (72 atoms, 24 k-points): 33 s (bands at 60 k-points) and 63 s (bands at 86 k-points) on 16 vCPUs (Intel Xeon).", "r²SCAN+SOC single point with band energies (72 atoms, 24 k-points, with a search for the band edges over many further k-points): 27 s on 16 vCPUs (AMD EPYC).", "Together these used 43 vCPU-minutes."]}}